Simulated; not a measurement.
{"formula": "C13H10Cl2N2O", "space_group": "P-1", "property": "band gap", "method": {"name": "HSE06, without phonons or spin–orbit coupling, but for the values that name the coupling", "program": "dft", "known_error": ""}, "notes": ["Coordinates of k are in the reciprocal axes of the conventional cell."], "values": {"band_gap_eV": 3.46, "gap_type": "indirect, but nearly direct", "valence_top_at": "zone-boundary point k = (0.5, 0, 0)", "conduction_bottom_at": "zone-boundary point k = (0, 0.5, −0.5)", "least_direct_gap_eV": 3.49, "least_direct_gap_at": "zone-boundary point k = (0.5, 0, 0)", "band_gap_with_spin_orbit_eV": 3.46}, "structure": {"cell": {"a": 6.872, "b": 7.773, "c": 11.841, "alpha": 105.56, "beta": 101.89, "gamma": 96.76}, "sites": [["C", "2i", 0.0567, 0.3204, 0.3144], ["C", "2i", 0.0594, 0.1372, 0.2562], ["C", "2i", 0.1152, 0.6057, 0.7151], ["C", "2i", 0.2348, 0.4267, 0.4057], ["C", "2i", 0.2714, 0.7548, 0.9367], ["C", "2i", 0.2973, 0.6239, 0.1873], ["C", "2i", 0.3113, 0.6975, 0.8104], ["C", "2i", 0.3175, 0.3961, 0.7006], ["C", "2i", 0.3757, 0.4671, 0.1472], ["C", "2i", 0.393, 0.2401, 0.6594], ["C", "2i", 0.4148, 0.8601, 0.7801], ["C", "2i", 0.4117, 0.7682, 0.2839], ["C", "2i", 0.4325, 0.5459, 0.7949], ["H", "2i", 0.01, 0.3541, 0.5911], ["H", "2i", 0.1466, 0.6347, 0.1433], ["H", "2i", 0.1796, 0.8606, 0.9448], ["H", "2i", 0.1928, 0.639, 0.955], ["H", "2i", 0.3285, 0.9698, 0.7931], ["H", "2i", 0.3643, 0.3565, 0.4204], ["H", "2i", 0.348, 0.8878, 0.3145], ["H", "2i", 0.4147, 0.8067, 1.0046], ["H", "2i", 0.4261, 0.8205, 0.6863], ["H", "2i", 0.4338, 0.0901, 0.1603], ["O", "2i", 0.2481, 0.5861, 0.4658], ["N", "2i", 0.0645, 0.9862, 0.2109], ["N", "2i", 0.1281, 0.4354, 0.659], ["Cl", "2i", 0.2286, 0.2934, 0.0229], ["Cl", "2i", 0.2478, 0.0628, 0.5388]], "relaxed_in": "r²SCAN+rVV10", "starting_structure": "a measured one from the Crystallography Open Database"}, "ground_state": {"method": "r²SCAN+rVV10", "program": "dft", "energy_above_hull_meV_per_atom": 327, "band_gap_eV": 2.71, "magnetic_order": "none"}, "notes_on_the_results": {"notes": ["Spin–orbit coupling doesn't change the gap in r²SCAN on this structure, and so is taken not to change HSE06's.", "The remaining notes are on the crystal's structure and ground state.", "Its volume ends 7% smaller than in the measured structure from which it began. The calculation leaves out thermal and zero-point expansion."]}, "run_times": {"this_property": ["HSE06 single point with band energies (56 atoms, 24 k-points, bands at 6 k-points): 54 s on 32 vCPUs (Intel Xeon).", "r²SCAN single point, 2 runs (56 atoms): 15 s (24 k-points) and 21 s (80 k-points) on 16 vCPUs (Intel Xeon).", "r²SCAN single point with band energies, 2 runs (56 atoms, 24 k-points): 11 s (bands at 63 k-points) and 38 s (bands at 107 k-points) on 16 vCPUs.", "r²SCAN+SOC single point with band energies (56 atoms, 24 k-points, with a search for the band edges over many further k-points): 52 s on 16 vCPUs (Intel Xeon).", "Together these used 65 vCPU-minutes.", "Of these, the runs added for a study of the band edges with spin–orbit coupling (methods run: r²SCAN, r²SCAN+SOC) used 37 vCPU-minutes.", "A calculation may also rest on runs that weren't added for it."]}}